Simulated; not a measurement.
{"formula": "CaSe", "space_group": "Fm-3m", "property": "relaxed structure and ground state", "method": {"name": "rVV10", "program": "VASP 6.6.1", "in_general": "The crystal is relaxed with density functional theory in VASP, a plane-wave PAW code, using rVV10, a nonlocal van der Waals functional, with spin. DFT starts from a learned potential's guess (PET-MAD or PET-OMat) where that lies near the starting structure, and from the starting structure too where the guess goes far. A few collinear magnetic orders are tried wherever a moment survives, and the relaxation keeps the starting symmetry unless such an order lowers it. All this is at 0 K, for perfectly ordered crystals, without zero-point energy, spin–orbit coupling or a Hubbard U. VASP gives the energies, forces and stresses, and our own optimiser moves the atoms and the cell, with the stress corrected for the finite cutoff."}, "values": {"volume_Å3_per_atom": 26.45, "density_g_per_cm3": 3.74, "formation_energy_eV_per_atom": -2.075, "band_gap_eV": 2.01, "least_direct_gap_eV": 2.92, "magnetic_order": "none"}, "structure": {"cell": {"a": 5.959}, "sites": [["Ca", "4a", 0, 0, 0], ["Se", "4b", 0.5, 0.5, 0.5]], "relaxed_in": "rVV10", "starting_structure": "a measured one from the Crystallography Open Database", "before_relaxation": {"space_group": "Fm-3m", "cell": {"a": 5.91}, "sites": [["Ca", "4a", 0, 0, 0], ["Se", "4b", 0.5, 0.5, 0.5]]}}, "measured": ["Measured at an unlisted temperature: a = 5.910 Å (Wyckoff, Crystal Structures, volume 1, 1963; COD 9008607). That cell is probably in the old kX units, and so may be 0.2% too short. The relaxed volume is 2.5% larger."], "notes_on_the_results": {"notes": ["Relaxed CaSe: space group Fm-3m, 2 atoms in the primitive cell, 26.45 Å³ per atom, 3.74 g/cm³", "Neighbours: Ca has 6 Se at 2.98 Å [CaSe₆ octahedron]. Se has 6 Ca at 2.98 Å.", "Formation energy: −2.075 eV per atom, from fcc Ca (space group Fm-3m) and trigonal Se (space group P3_121).", "Magnetism: no moments survive from a start with parallel spins.", "Band gap (rVV10): 2.01 eV, indirect, from Γ to X. The least direct gap is 2.92 eV, at X."]}, "run_times": {"this_calculation": ["The learned potential PET-MAD, first guess at the structure, which DFT may not use (2 atoms): 12 s on 4 vCPUs (Intel Xeon).", "VASP, rVV10 single point, 2 runs (2 atoms): 8 s (5×5×5 k-mesh, spin-polarised, light settings) and 10 s (7×7×7 k-mesh) on 16 vCPUs (AMD EPYC).", "The learned potential PET-OMat, finite-difference Hessian to precondition DFT's relaxation (2 atoms): 11 s on 4 vCPUs (AMD EPYC).", "VASP, rVV10 relaxation (2 atoms, 5×5×5 k-mesh, 3 steps): 33 s on 16 vCPUs (AMD EPYC).", "VASP, rVV10 single point with band energies (2 atoms, 6×6×6 k-mesh, bands at 52 k-points): 35 s on 16 vCPUs (AMD EPYC).", "Together these used 24 vCPU-minutes."]}}